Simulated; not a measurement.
{"formula": "BaCuSi4O10", "space_group": "P4/ncc", "property": "effective masses", "method": {"name": "r²SCAN without spin–orbit coupling or phonons, as the bare bands' conductivity masses, averaged over each edge's carriers at 300 K", "program": "The DFT code and BoltzTraP2 26.3.1", "known_error": "We have no test on magnets or on bands as narrow as its electrons' and holes', whose masses depend strongly on the functional, and whose real carriers often hop as small polarons."}, "notes": ["A carrier's mass is the harmonic mean over directions.", "The distance to the next band is the least at one k-point, among the states within 0.1 eV of the edge.", "A density-of-states mass is that of one band with both spins which would hold as many carriers.", "The moments are held in their order, which a real crystal may have lost at 300 K. Another order, even of nearly the same energy, can halve or double a heavy mass.", "Values are capped at 50 mₑ. A heavier mass is only rough, and the interpolation's noise can make it far too light.", "The remaining notes are on the crystal's structure and ground state.", "r²SCAN can choose the wrong magnetic order, or give one to a crystal that really has none."], "caution": "Some of these results are doubtful; see the notes after them.", "values": {"electron_mass_mₑ": 47, "electron_masses_by_direction_mₑ": {"in the ab plane": 32, "along c": "over 50"}, "electron_density_of_states_mass_mₑ": 16, "effective_density_of_conduction_states_at_300_K_per_cm3": 1.6e+21, "conduction_bottom_at": "M", "distance_to_the_next_conduction_band_of_its_spin_eV": 0.0, "distance_to_the_conduction_bottom_of_the_other_spin_eV": 1.98, "hole_mass_mₑ": "over 50", "hole_masses_by_direction_mₑ": {"in the ab plane": 48, "along c": "over 50"}, "hole_density_of_states_mass_mₑ": 13, "effective_density_of_valence_states_at_300_K_per_cm3": 1.2e+21, "valence_top_at": "Γ", "distance_to_the_next_valence_band_of_its_spin_eV": 0.0, "distance_to_the_valence_top_of_the_other_spin_eV": 0.69}, "structure": {"origin_choice": 2, "cell": {"a": 7.452, "c": 16.291}, "sites": [["Ba", "4b", 0.75, 0.25, 0], ["Cu", "4c", 0.25, 0.25, 0.0954], ["Si", "16g", 0.016, 0.0629, 0.3455], ["O", "8f", 0.527, 0.473, 0.25], ["O", "16g", 0.0006, 0.2218, 0.8637], ["O", "16g", 0.0283, 0.1178, 0.0911]], "relaxed_in": "r²SCAN", "starting_structure": "a measured one from the Crystallography Open Database"}, "ground_state": {"method": "r²SCAN", "program": "dft", "energy_above_hull_meV_per_atom": 4, "magnetic_order": "ferromagnetic", "kind_of_order_is_decided_in_this_method": false}, "notes_on_the_results": {"notes": ["Electrons, whose edge lies at M: 32.2 mₑ in the ab plane and 800 along c, with a harmonic mean of 47.4. Their density-of-states mass, that of one band with both spins which would hold as many carriers as all their valleys do, is 15.9 mₑ. Four bands of one spin meet at the edge. The other spin's edge lies about 1.98 eV higher.", "Holes, whose edge lies at Γ: 48.5 mₑ in the ab plane and 210 along c, with a harmonic mean of 65. Their density-of-states mass, that of one band with both spins which would hold as many carriers as all their valleys do, is 13.3 mₑ. At the edge's own wavevector, the next band of its spin lies 0.02 eV lower. Among the states within 0.1 eV of the edge, that vertical distance falls to zero. The other spin's edge lies about 0.69 eV lower.", "The gap of these bands, 2.16 eV, is well under HSE06's, 4.68, but HSE06 can overstate the gaps of such compounds, so either may be the nearer.", "The interpolation failed our checks on a uniform k-mesh of 64 points, so these masses are from one of 192, with any finer points near the band edges.", "The remaining notes are on the crystal's structure and ground state.", "The magnetic order is undecided, since the lowest states are too close to rank with confidence.", "Without a U, the gap in r²SCAN of a compound with moments on an open d shell can be several times too narrow."]}, "run_times": {"this_property": ["r²SCAN single point with band energies, 14 runs (64 atoms, 75 k-points, spin-polarised): from 40 s (bands at 1 k-point) to 6.2 min (bands at 160 k-points) on 16 vCPUs (AMD EPYC), summing to 46 min.", "BoltzTraP2, band interpolation and Boltzmann transport, 2 runs (64 atoms, 8 bands): 2 s (77 irreducible k-points) and 3 s (19 irreducible k-points) on 4 vCPUs (Intel Xeon).", "Together these used 12 vCPU-hours."]}}